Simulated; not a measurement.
{"formula": "Sb2Se3", "space_group": "R-3c", "property": "surface energy and band edges", "of": {"face": "(0 0 0 1)", "termination": "Sb, with 3 Se at 1.77 Å beneath it as cut"}, "method": {"name": "r²SCAN+rVV10 on a slab, with HSE06 for the band edges that are marked so", "program": "dft", "known_error": "In our tests on ten faces, ionisation energies were on average 0.4 eV off in HSE06 and 0.8 in r²SCAN, and up to 1.1 and 1.7 too low (MgO), and seven faces' affinities 0.3 and 0.4 eV off on average, and up to 0.9 and 1.2; the surface energy is untested."}, "notes": ["The cut isn't flat, but goes round some atoms.", "The cut breaks 12.9 Sb–Se (2.97 Å) bonds per nm², for the two new faces together.", "The slab is bare and stoichiometric. A learned potential (PET-OMat) chose its cut and starting positions, from which r²SCAN+rVV10 relaxed it, with its middle held. A reconstruction may have been missed.", "The remaining notes are on the crystal's structure and ground state.", "The ground state's two gaps alone don't show whether spin–orbit coupling has inverted the bands."], "caution": "Some of these results are doubtful; see the notes after them.", "values": {"surface_energy_J_per_m2": 0.24, "ionisation_energy_eV": 3.87, "electron_affinity_eV": 3.76, "ionisation_energy_hse06_eV": 3.98, "electron_affinity_hse06_eV": 3.64, "gap_at_face_eV": 0.11, "tensile_surface_stress_averaged_over_directions_N_per_m": 0.1, "outer_atoms_move_out_from_slab_middle_A": {"Sb": -0.48}}, "measured": ["Measured on Sb2Se3 (Pnma): electron affinity 4.15 eV.", "Measured on Sb2Se3 (orthorhombic, Pbnm setting, Pnma): ionisation energy 5.13 eV ((100) face, XPS valence band edge and secondary electron cut-off)."], "structure": {"cell": {"a": 7.324, "c": 19.223}, "sites": [["Sb", "12c", 0, 0, 0.1577], ["Se", "18e", 0.2922, 0, 0.25]], "relaxed_in": "r²SCAN+rVV10", "starting_structure": "a calculated one from the Alexandria database", "slab": {"atoms": 30, "thickness_A": 19.2, "surface_cell": {"a": 7.32, "b": 7.32, "gamma": 120.0}}}, "ground_state": {"method": "r²SCAN+rVV10", "program": "dft", "energy_above_hull_meV_per_atom": 115, "magnetic_order": "none"}, "notes_on_the_results": {"notes": ["The surface stress isn't converged with thickness: a thinner slab gives 0.5 N/m.", "The values leave out spin–orbit coupling, which takes the crystal's gap from 0.11 to 0.07 eV, and can move both band edges. If it inverts the bands, the real face may have states that cross the gap.", "Another cut of this face gives 0.31 J/m².", "The remaining notes are on the crystal's structure and ground state.", "The crystal lies 115 meV per atom above another structure of this formula, a measured one (COD 1537807) in space group Pnma, whose strongest bonds, judged by their lengths, form chains.", "In r²SCAN+rVV10, a gap as narrow as this crystal's is often half the real one, or less."]}, "run_times": {"this_property": ["The learned potential PET-OMat, first guess at the structure, which DFT may not use (10 atoms): 9 s on 4 vCPUs (AMD EPYC).", "The learned potential PET-OMat, screening and relaxations of candidate slabs, 3 runs (at most 128 atoms): from 27 s (1 face) to 4.9 min (13 faces) on 16 vCPUs (AMD EPYC), summing to 6.4 min.", "r²SCAN+rVV10 relaxation in a fixed cell, 8 runs (cell with vacuum): from 12 s (20 atoms, 16 k-points, 5 steps) to 2.8 min (80 atoms, 6 k-points, 10 steps) on 16 vCPUs (AMD EPYC), summing to 7.0 min.", "r²SCAN+rVV10 single point, 7 runs (cell with vacuum): from 12 s (30 atoms, 16 k-points) to 94 s (80 atoms, 9 k-points) on 16 vCPUs (AMD EPYC), summing to 4.0 min.", "r²SCAN+rVV10 single point, 7 runs: from 16 s (10 atoms, 96 k-points) to 31 s (10 atoms, 126 k-points) on 4 vCPUs (AMD EPYC), summing to 2.5 min.", "r²SCAN+rVV10 single point with band energies, 4 runs (cell with vacuum): from 18 s (30 atoms, 16 k-points, bands at 8 k-points) to 3.1 min (80 atoms, 9 k-points, bands at 14 k-points) on 16 vCPUs (AMD EPYC), summing to 4.5 min.", "r²SCAN+rVV10 single point with band energies (10 atoms, 4×4×4 k-mesh, bands at 1 k-point): 10 s on 4 vCPUs (AMD EPYC).", "HSE06 single point with band energies, 4 runs (10 atoms, 4×4×4 k-mesh): from 42 s (bands at 4 k-points) to 53 s (bands at 11 k-points) on 16 vCPUs (AMD EPYC), summing to 3.1 min.", "HSE06 single point, 3 runs (9 k-points, cell with vacuum): from 35 s (20 atoms) to 1.9 min (30 atoms) on 16 vCPUs (AMD EPYC), summing to 3.1 min.", "Together these used 7.7 vCPU-hours.", "These runs were for 4 cuts of its faces together."]}}